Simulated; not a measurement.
{"material": "amorphous SiO₂/largely crystalline HfO₂ with an oxide layer of Li, at 3.6×10¹⁴ cations/cm²", "family": "thinner and thicker dipole layers between amorphous silica and largely crystalline hafnia", "design": {"dopant": "Li", "codopant": null, "share": 50, "cations": 4}, "added_cations_1e14_per_cm2": {"Li": 3.63}, "method": "Learned potentials made this structure. NEP89 quenched the two films, and PET-MAD relaxed them, and then, with every mass set to 25 u, melted the middle of the stack at 5000 K, held it at 3200 K for 4.5 ps, cooled it to 1400 K in 9 ps and then to 100 K, and relaxed it. r²SCAN at 500 eV (PAW, Γ point, dipole correction) then relaxed it for up to 12 steps, towards 0.12 eV/Å. Atoms tagged 0 stayed where the potentials put them, and those tagged 2 moved as one body. The undoped stacks' and crystalline oxides' values were calculated beforehand in the DFT code, with the same PAW files. A threshold shift is the vacuum step of a blank, which is the same stack with a layer of HfO₂, less this stack's. The blank's layer has as many cations as this one. What HSE06 adds to the blank is taken from a blank with eight. No cell was tested for whether bonds still join the silica to the hafnia.", "check_against_measurements": "At this dose the method failed its check. With La, Al and Y, mean shifts from the blank were 0.165 V off, where predicting no shift gives 0.166, though the three came out in the measured order. From the stack with no layer, which wasn't the check's zero, they were 0.05 V off. The measured values were interpolated or scaled from other doses, and the other elements and quantities are unchecked at this one. No measured shift was compared for Li.", "limits": "There is no silicon channel, gate metal or fixed charge, and the layer was put at the interface by hand. The potentials have no explicit long-range electrostatics. PET-MAD's energies favour large dipoles more than r²SCAN's do, so it probably exaggerates differences between layers. The slab's free faces can set its gap. The melt's height is fixed by an assumed volume for each oxide, which the added thickness mostly repeats.", "note": "This is one small glass. Its step scatters from glass to glass by 0.6 to 1.2 V, depending on the layer, so only the mean of many is a prediction. A state's shares are as the DFT code divides it among the atoms, and another division would give other shares.", "zero_of_the_shifts": "The blank only adds HfO₂ to HfO₂, which should shift nothing, yet its vacuum step lies 0.21 ± 0.05 V from that of the stack with no layer, for an unknown cause. So the zero of these shifts is unsure by about that much, and those from the blank were mostly more negative than the measured ones.", "threshold_shift_of_all_cells_V": {"mean": -0.721, "standard_error": 0.085, "cells": 127, "mean_from_the_stack_with_no_layer": -0.509}, "r2SCAN": {"vacuum_step_hafnia_less_silica_eV": -1.087, "slab_gap_eV": 3.968, "highest_filled_state_shares": {"O": 0.94, "Si": 0.04, "Hf": 0.0, "Li": 0.02}, "lowest_empty_state_shares": {"O": 0.41, "Si": 0.01, "Hf": 0.58, "Li": 0.0}, "threshold_shift_V": 0.167, "largest_force_left_eV_per_angstrom": 0.087, "dopants": {"Li": {"effective_coordination_number": 3.53, "oxygen_bond_angstrom": 2.062, "share_of_its_oxygens_on_Si": 0.85, "share_of_its_oxygens_on_Hf": 0.46}}, "Si_O_Si_bridges": 41, "oxygens_on_one_Si": 14, "O_O_bonds": 0}, "structure_from_the_learned_potentials": {"cell_angstrom": [10.5, 10.5, 27.0], "elements": "O Si O Si O O O O O O Si O Si O O O O Si O Si O O O Si O O Si O O O O Si Si Si O O Si O Si O O O O O O O Si Si Si O Si O Si Si O Si O O O O Si O Si Si O O O O O O Si O O Hf O O Hf Hf Hf Hf O Hf O O Hf O Hf Hf Hf Hf O Hf O O O Hf O O Hf Hf O O O O O O O O O O O Hf Hf O O O O O Hf O Hf Hf O Hf Hf O O O Hf O O O O O O O Hf O O O O O O O Li Li Li O O Li", "tags": "011100111010010010100100011001100000111000110001110100000111101111111011211212222112122221111221122112222122121211212221211211122221121111121211111111", "positions_angstrom": [[3.092, 1.121, 7.603], [2.89, 0.518, 13.337], [7.422, 4.404, 10.109], [6.083, 8.599, 10.794], [2.183, 6.984, 5.812], [3.866, 6.94, 7.853], [1.879, 2.157, 9.744], [9.676, 8.58, 9.499], [4.047, 1.051, 10.644], [9.058, 6.115, 8.521], [3.369, 10.027, 10.64], [5.565, 9.463, 7.445], [1.804, 0.98, 8.569], [10.473, 6.446, 10.631], [3.583, 2.873, 5.789], [0.832, 9.074, 6.45], [7.983, 0.376, 13.61], [8.568, 6.41, 7.011], [2.195, 10.12, 9.49], [7.041, 9.083, 8.006], [3.903, 4.361, 8.086], [3.256, 6.184, 12.688], [1.005, 6.893, 8.124], [4.42, 4.039, 6.572], [9.868, 6.897, 6.121], [5.302, 5.741, 9.767], [0.942, 1.78, 15.283], [9.535, 0.22, 5.442], [8.294, 2.97, 8.072], [9.979, 1.066, 15.46], [4.496, 8.849, 10.422], [8.001, 0.454, 5.975], [0.483, 0.132, 6.177], [3.167, 1.306, 5.998], [6.786, 10.088, 5.237], [8.024, 4.979, 6.388], [6.083, 4.265, 13.622], [9.123, 5.063, 12.31], [10.29, 4.922, 11.225], [7.524, 7.674, 7.253], [7.779, 2.079, 5.796], [0.487, 0.898, 7.624], [6.966, 9.283, 9.604], [1.264, 4.63, 11.863], [7.997, 10.326, 7.504], [5.934, 3.531, 6.779], [3.774, 6.914, 6.208], [8.45, 3.179, 9.704], [2.996, 2.284, 10.966], [2.538, 1.921, 12.518], [7.532, 3.424, 6.72], [6.2, 5.143, 12.272], [3.947, 5.738, 8.959], [5.308, 9.598, 5.848], [4.627, 8.132, 5.496], [0.841, 7.464, 6.6], [4.285, 0.281, 5.43], [9.92, 3.818, 10.104], [0.581, 6.377, 17.255], [0.845, 3.157, 14.445], [8.46, 0.794, 15.088], [4.343, 5.45, 5.744], [10.219, 7.122, 9.164], [6.534, 5.553, 10.756], [8.207, 1.783, 10.428], [4.749, 4.767, 14.359], [3.572, 3.792, 11.208], [2.768, 5.937, 10.048], [3.294, 8.158, 15.915], [1.712, 0.873, 5.366], [2.733, 5.218, 11.497], [1.823, 0.572, 14.59], [3.732, 3.032, 19.756], [7.133, 8.951, 13.951], [7.526, 2.024, 15.603], [8.932, 8.279, 21.711], [3.921, 6.556, 14.585], [10.229, 3.028, 21.339], [2.318, 8.28, 20.238], [4.981, 3.028, 21.34], [6.453, 10.028, 19.948], [5.302, 1.8, 15.138], [8.527, 7.832, 13.285], [8.981, 6.527, 19.753], [6.937, 9.973, 17.621], [8.932, 1.281, 21.71], [10.229, 6.527, 21.338], [10.23, 10.027, 21.34], [7.566, 1.278, 20.235], [2.684, 6.6, 17.374], [2.351, 8.401, 18.199], [3.418, 2.9, 17.453], [5.988, 2.666, 13.399], [8.981, 10.027, 19.753], [3.683, 8.281, 21.714], [8.704, 5.936, 14.045], [7.774, 8.107, 18.086], [3.683, 4.785, 21.715], [2.317, 4.781, 20.239], [6.284, 6.908, 16.944], [6.902, 7.16, 10.91], [0.873, 4.778, 21.761], [3.683, 1.281, 21.713], [8.932, 4.78, 21.711], [1.204, 6.53, 19.95], [2.42, 5.616, 15.507], [8.983, 3.028, 19.752], [6.126, 8.277, 21.759], [7.575, 1.317, 18.133], [6.454, 3.028, 19.95], [5.527, 3.0, 17.029], [4.98, 10.027, 21.34], [0.763, 4.494, 16.071], [7.28, 5.154, 18.011], [6.125, 1.278, 21.761], [7.316, 4.607, 14.618], [1.203, 3.028, 19.951], [1.204, 10.03, 19.951], [7.567, 4.778, 20.235], [5.366, 8.574, 17.79], [2.316, 1.28, 20.239], [9.169, 6.25, 17.628], [1.32, 2.495, 16.724], [7.566, 8.279, 20.236], [3.688, 9.661, 17.385], [2.397, 4.606, 18.004], [4.365, 0.43, 13.976], [3.732, 10.03, 19.755], [4.98, 6.528, 21.339], [6.453, 6.528, 19.948], [3.732, 6.531, 19.755], [9.395, 4.265, 16.995], [4.584, 6.002, 16.813], [0.874, 8.279, 21.763], [7.929, 9.888, 15.84], [3.017, 1.038, 17.969], [7.518, 3.184, 17.312], [3.566, 2.623, 15.458], [5.374, 0.222, 16.532], [0.874, 1.278, 21.763], [10.407, 5.657, 14.742], [6.125, 4.777, 21.761], [5.864, 7.609, 14.93], [8.154, 6.781, 15.996], [2.707, 3.497, 13.875], [8.821, 0.082, 9.499], [7.335, 1.534, 12.091], [2.727, 9.866, 12.165], [6.289, 9.305, 12.218], [9.178, 7.914, 11.327]]}, "structure_after_r2SCAN": {"cell_angstrom": [10.5, 10.5, 27.0], "elements": "O Si O Si O O O O O O Si O Si O O O O Si O Si O O O Si O O Si O O O O Si Si Si O O Si O Si O O O O O O O Si Si Si O Si O Si Si O Si O O O O Si O Si Si O O O O O O Si O O Hf O O Hf Hf Hf Hf O Hf O O Hf O Hf Hf Hf Hf O Hf O O O Hf O O Hf Hf O O O O O O O O O O O Hf Hf O O O O O Hf O Hf Hf O Hf Hf O O O Hf O O O O O O O Hf O O O O O O O Li Li Li O O Li", "tags": "011100111010010010100100011001100000111000110001110100000111101111111011211212222112122221111221122112222122121211212221211211122221121111121211111111", "positions_angstrom": [[3.092, 1.121, 7.603], [2.953, 0.222, 13.21], [7.386, 4.274, 10.062], [6.065, 8.426, 10.702], [2.183, 6.984, 5.812], [3.866, 6.94, 7.853], [1.892, 2.08, 9.787], [9.706, 8.52, 9.584], [4.097, 0.899, 10.524], [9.058, 6.115, 8.521], [3.397, 9.882, 10.476], [5.565, 9.463, 7.445], [1.804, 0.98, 8.569], [10.472, 6.311, 10.616], [3.583, 2.873, 5.789], [0.832, 9.074, 6.45], [7.891, 0.015, 13.494], [8.568, 6.41, 7.011], [2.189, 10.048, 9.378], [7.041, 9.083, 8.006], [3.903, 4.361, 8.086], [3.256, 6.03, 12.6], [1.005, 6.893, 8.124], [4.42, 4.039, 6.572], [9.868, 6.897, 6.121], [5.254, 5.672, 9.833], [0.93, 1.366, 15.103], [9.535, 0.22, 5.442], [8.294, 2.97, 8.072], [9.983, 0.616, 15.256], [4.508, 8.692, 10.22], [8.001, 0.454, 5.975], [0.483, 0.132, 6.177], [3.167, 1.306, 5.998], [6.786, 10.088, 5.237], [8.024, 4.979, 6.388], [6.01, 3.944, 13.514], [9.1, 4.83, 12.206], [10.305, 4.771, 11.16], [7.524, 7.674, 7.253], [7.779, 2.079, 5.796], [0.487, 0.898, 7.624], [6.989, 9.214, 9.608], [1.269, 4.454, 11.798], [7.997, 10.326, 7.504], [5.934, 3.531, 6.779], [3.774, 6.914, 6.208], [8.449, 3.071, 9.69], [3.075, 2.128, 10.944], [2.69, 1.693, 12.487], [7.532, 3.424, 6.72], [6.267, 4.979, 12.275], [3.947, 5.738, 8.959], [5.308, 9.598, 5.848], [4.627, 8.132, 5.496], [0.841, 7.464, 6.6], [4.285, 0.281, 5.43], [9.931, 3.695, 10.02], [0.527, 5.912, 17.129], [0.824, 2.748, 14.274], [8.443, 0.382, 14.957], [4.343, 5.45, 5.744], [10.235, 7.075, 9.188], [6.541, 5.424, 10.743], [8.205, 1.667, 10.396], [4.614, 4.374, 14.164], [3.614, 3.647, 11.176], [2.727, 5.82, 10.01], [3.218, 7.754, 15.8], [1.712, 0.873, 5.366], [2.732, 5.049, 11.432], [1.843, 0.189, 14.415], [3.677, 2.548, 19.632], [6.994, 8.609, 13.88], [7.547, 1.63, 15.504], [8.877, 7.794, 21.587], [3.867, 6.206, 14.513], [10.174, 2.543, 21.215], [2.263, 7.796, 20.114], [4.926, 2.544, 21.216], [6.398, 9.544, 19.824], [5.328, 1.419, 15.024], [8.4, 7.507, 13.246], [8.926, 6.043, 19.629], [6.891, 9.509, 17.493], [8.877, 0.796, 21.586], [10.174, 6.043, 21.214], [10.175, 9.543, 21.216], [7.511, 0.794, 20.111], [2.609, 6.126, 17.266], [2.316, 7.932, 18.084], [3.376, 2.436, 17.33], [5.97, 2.346, 13.258], [8.926, 9.542, 19.629], [3.628, 7.796, 21.59], [8.57, 5.589, 13.96], [7.716, 7.642, 17.975], [3.628, 4.3, 21.591], [2.262, 4.297, 20.115], [6.23, 6.438, 16.849], [6.957, 7.02, 10.813], [0.818, 4.294, 21.637], [3.628, 0.797, 21.589], [8.878, 4.295, 21.588], [1.149, 6.046, 19.826], [2.347, 5.189, 15.378], [8.928, 2.544, 19.628], [6.071, 7.793, 21.635], [7.522, 0.834, 18.02], [6.399, 2.543, 19.826], [5.504, 2.544, 16.932], [4.925, 9.543, 21.216], [0.684, 4.068, 15.897], [7.224, 4.69, 17.902], [6.07, 0.793, 21.638], [7.198, 4.247, 14.579], [1.148, 2.544, 19.828], [1.149, 9.546, 19.827], [7.512, 4.294, 20.111], [5.311, 8.113, 17.662], [2.261, 0.795, 20.115], [9.121, 5.792, 17.522], [1.302, 2.068, 16.551], [7.511, 7.794, 20.112], [3.635, 9.205, 17.253], [2.376, 4.146, 17.906], [4.412, 0.041, 13.871], [3.677, 9.545, 19.631], [4.925, 6.043, 21.215], [6.398, 6.043, 19.824], [3.677, 6.047, 19.631], [9.352, 3.807, 16.897], [4.513, 5.572, 16.665], [0.82, 7.794, 21.639], [7.91, 9.485, 15.722], [2.95, 0.576, 17.847], [7.499, 2.718, 17.242], [3.576, 2.193, 15.34], [5.343, -0.213, 16.414], [0.82, 0.793, 21.639], [10.273, 5.224, 14.626], [6.07, 4.293, 21.637], [5.81, 7.194, 14.85], [8.111, 6.359, 15.916], [2.76, 3.197, 13.846], [8.901, -0.063, 9.578], [7.295, 1.312, 12.027], [2.767, 9.653, 11.984], [6.139, 9.02, 12.176], [9.099, 7.696, 11.352]]}, "run_times": ["melt and quench of 2 cells with the learned potential PET-MAD, 64 runs (150 atoms): 2,123 to 4,184 s each on 4 vCPUs (AMD EPYC, Intel Xeon).", "r²SCAN relaxation, 127 runs (150 atoms): 63 to 584 s each on 16 vCPUs (AMD EPYC, Intel Xeon).", "HSE06 single point, 4 runs (150 atoms): 293 to 664 s each on 16 vCPUs (AMD EPYC)."]}